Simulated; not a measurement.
{"formula": "Na3Tl(TeO3)2", "space_group": "P-3", "property": "electric field gradients and quadrupole couplings", "method": {"name": "r²SCAN", "program": "dft", "known_error": "In our tests on 74 crystals, 83 quadrupole couplings of various elements lay typically 10% from the measured ones, and within 25% four times in five, though small ones can be far off."}, "notes": ["The gradients are for atoms at rest. Vzz is the tensor's principal value of largest size. A coupling is the size of eQVzz/h, for the isotope's tabulated quadrupole moment Q (Stone, IAEA, INDC(NDS)-0833, 2021). A site's number counts its element's sites in the structure's order.", "Spin–orbit coupling is left out, which can move the gradients at and beside Tl and Te. In our tests it moved some heavy elements' by next to nothing, and Bi's in Bi₂Se₃ by over half.", "We haven't compared a gradient at Tl with measurement, so the known error doesn't cover it.", "The remaining notes are on the crystal's structure and ground state.", "The gap in r²SCAN is typically 20 to 30% too narrow, by our tests."], "structure": {"cell": {"a": 5.841, "c": 7.031}, "sites": [["Na", "1a", 0, 0, 0], ["Na", "2d", "1/3", "2/3", 0.1084], ["Tl", "1b", 0, 0, 0.5], ["Te", "2d", "1/3", "2/3", 0.674], ["O", "6g", 0.0674, 0.372, 0.798]], "relaxed_in": "r²SCAN", "starting_structure": "a calculated one, made by putting other elements into a structure from the Materials Project or the Crystallography Open Database and relaxing it with the learned potential PET-OMat"}, "values": {"sites": {"Na1": {"Vzz_1e21_V_per_m2": 0.0}, "Na2": {"Vzz_1e21_V_per_m2": 1.2, "asymmetry": 0.0, "Vzz_axis": "along c", "isotope": "23Na", "quadrupole_coupling_size_MHz": 3.02, "highest_NQR_line_MHz": 1.51}, "Tl": {"Vzz_1e21_V_per_m2": -11.9, "asymmetry": 0.0}, "Te": {"Vzz_1e21_V_per_m2": -40.3, "asymmetry": 0.0}, "O": {"Vzz_1e21_V_per_m2": 10.4, "asymmetry": 0.03, "isotope": "17O", "quadrupole_coupling_size_MHz": 6.44, "highest_NQR_line_MHz": 1.93}}}, "ground_state": {"method": "r²SCAN", "program": "dft", "energy_above_hull_meV_per_atom": 54, "magnetic_order": "none"}, "notes_on_the_results": {"notes": ["At Na1, Vzz is under 0.005 in size, and is counted as zero."]}, "run_times": {"this_property": ["r²SCAN single point with electric field gradients (12 atoms, 192 k-points): 15 s on 4 vCPUs (Intel Xeon)."]}}